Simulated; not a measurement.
{"material": "amorphous SiO₂/largely crystalline HfO₂ with an oxide layer of 50% Ba and 50% Ga", "family": "dipole layers between amorphous silica and largely crystalline hafnia", "design": {"dopant": "Ga", "codopant": "Ba", "share": 50}, "added_cations_1e14_per_cm2": {"Ba": 3.63, "Ga": 3.63}, "method": "Learned potentials made this structure. NEP89 quenched the two films, and PET-MAD relaxed them, and then, with every mass set to 25 u, melted the middle of the stack at 5000 K, held it at 3200 K for 4.5 ps, cooled it to 1400 K in 9 ps and then to 100 K, and relaxed it. r²SCAN at 500 eV (PAW, Γ point, dipole correction) then relaxed it for up to 12 steps, towards 0.12 eV/Å. Atoms tagged 0 stayed where the potentials put them, and those tagged 2 moved as one body. The undoped stacks' and crystalline oxides' values were calculated beforehand in the DFT code, with the same PAW files. A threshold shift is the vacuum step of a blank, which is the same stack with a layer of HfO₂, less this stack's.", "check_against_measurements": "This method missed its check: for six elements, differences between mean shifts were 0.32 V off, where 0.25 was allowed and predicting no change gives 0.44. That supports a large change's direction, and not its size. The other quantities are unchecked. No measured shift was compared for Ba. No measured shift was compared for Ga.", "limits": "There is no silicon channel, gate metal or fixed charge, and the layer was put at the interface by hand. The potentials have no explicit long-range electrostatics. PET-MAD's energies favour large dipoles more than r²SCAN's do, so it probably exaggerates differences between layers. The slab's free faces can set its gap. The melt's height is fixed by an assumed volume for each oxide, which the added thickness mostly repeats.", "note": "This is one small glass. Its step scatters from glass to glass by 0.6 to 1.2 V, depending on the layer, so only the mean of many is a prediction. A state's shares are as the DFT code divides it among the atoms, and another division would give other shares.", "zero_of_the_shifts": "The blank only adds HfO₂ to HfO₂, which should shift nothing, yet its vacuum step lies 0.26 ± 0.05 V from that of the stack with no layer, for an unknown cause. So the zero of these shifts is unsure by about that much, and those from the blank were mostly more negative than the measured ones.", "threshold_shift_of_all_cells_V": {"mean": -0.695, "standard_error": 0.082, "cells": 128, "mean_from_the_stack_with_no_layer": -0.43}, "r2SCAN": {"vacuum_step_hafnia_less_silica_eV": -0.195, "slab_gap_eV": 3.649, "highest_filled_state_shares": {"O": 0.94, "Si": 0.0, "Hf": 0.04, "Ba": 0.0, "Ga": 0.01}, "lowest_empty_state_shares": {"O": 0.63, "Si": 0.12, "Hf": 0.05, "Ba": 0.04, "Ga": 0.15}, "threshold_shift_V": -1.227, "largest_force_left_eV_per_angstrom": 0.106, "dopants": {"Ba": {"effective_coordination_number": 6.77, "oxygen_bond_angstrom": 2.783, "share_of_its_oxygens_on_Si": 0.47, "share_of_its_oxygens_on_Hf": 0.73}, "Ga": {"effective_coordination_number": 4.34, "oxygen_bond_angstrom": 1.884, "share_of_its_oxygens_on_Si": 0.36, "share_of_its_oxygens_on_Hf": 0.57}}, "Si_O_Si_bridges": 42, "oxygens_on_one_Si": 12, "O_O_bonds": 0}, "structure_from_the_learned_potentials": {"cell_angstrom": [10.5, 10.5, 29.0], "elements": "O O Si O O O O O O Si Si O Si Si Si O O O Si O O O Si O O O Si Si O O Si O O O Si O Si O O Si O O O O O Si O Si O Si Si O O Si Si Si O O O O O Si O O O O Si Si O O O O Hf Hf O Hf O O Hf O Hf O O Hf Hf O Hf O Hf O O O O O O Hf O O O O O Hf O Hf O O Hf Hf O O Hf O O O O O O O O O Hf O O O O Hf O O Hf Hf Hf O O Hf O Hf Hf O O O O O Hf O O O Ba O Ga O O Ga O Ga O Ga Ba Ba Ba O O O", "tags": "100001000111110101000100000111101001000111011101100111001001000100101010111212121111222121222211111122111121212122212122121122121111222222221122111111111111111111", "positions_angstrom": [[5.436, 4.528, 10.087], [2.27, 1.735, 8.317], [4.449, 5.534, 6.119], [8.019, 7.15, 5.127], [8.524, 3.012, 6.351], [0.281, 4.621, 10.507], [5.318, 6.712, 5.378], [0.569, 9.319, 8.567], [6.514, 10.289, 7.617], [2.843, 0.739, 9.567], [0.143, 7.906, 11.856], [5.855, 9.098, 9.72], [2.159, 4.364, 14.74], [1.114, 0.353, 12.264], [6.81, 8.898, 8.434], [5.377, 9.526, 12.143], [5.598, 1.404, 5.754], [8.339, 9.004, 9.048], [6.651, 0.181, 6.019], [6.735, 7.722, 7.325], [9.37, 0.597, 7.77], [2.346, 0.118, 13.285], [8.494, 4.187, 7.464], [1.124, 5.967, 8.242], [9.398, 8.479, 6.818], [2.342, 7.92, 7.096], [1.857, 1.486, 6.729], [9.395, 3.906, 10.052], [4.326, 0.839, 10.301], [6.461, 6.268, 11.826], [7.662, 2.104, 11.73], [7.057, 4.287, 8.164], [5.896, 4.966, 15.471], [2.818, 5.676, 6.025], [5.484, 4.293, 8.509], [0.67, 4.761, 15.247], [4.62, 2.615, 6.252], [8.17, 0.663, 5.582], [8.886, 5.684, 7.048], [4.667, 4.555, 16.482], [0.277, 9.497, 11.846], [2.318, 4.907, 13.192], [1.88, 10.378, 6.497], [3.962, 6.96, 12.843], [9.011, 2.578, 10.92], [1.076, 5.955, 9.882], [4.791, 5.529, 7.715], [2.615, 6.29, 12.358], [4.654, 2.955, 16.68], [1.972, 9.331, 7.731], [1.638, 6.504, 6.776], [8.206, 4.962, 10.431], [6.649, 7.862, 14.067], [6.68, 4.911, 11.07], [9.27, 1.555, 6.447], [6.573, 7.714, 5.705], [0.215, 7.244, 10.363], [0.367, 1.914, 6.17], [4.869, 4.063, 5.52], [6.801, 0.955, 10.987], [4.868, 2.918, 7.853], [9.285, 6.987, 6.165], [3.149, 9.836, 8.723], [6.788, 3.521, 11.985], [9.59, 3.572, 8.492], [6.321, 9.27, 5.232], [5.56, 10.344, 10.77], [9.541, 9.507, 8.074], [1.745, 0.839, 10.784], [3.066, 2.214, 5.932], [2.476, 5.961, 10.728], [0.346, 6.641, 5.774], [3.926, 1.962, 18.475], [8.655, 9.923, 19.689], [9.834, 8.384, 19.956], [3.177, 0.742, 22.336], [7.028, 8.452, 19.494], [8.427, 9.834, 21.857], [5.337, 9.488, 19.791], [6.676, 7.428, 23.87], [9.172, 0.872, 14.762], [9.059, 9.334, 15.046], [1.158, 5.74, 17.976], [5.824, 9.935, 16.278], [10.177, 5.989, 22.347], [3.173, 4.615, 23.821], [8.43, 3.325, 23.444], [5.151, 0.069, 18.065], [4.928, 8.576, 23.441], [3.443, 8.634, 19.526], [1.428, 7.106, 22.055], [4.926, 1.86, 22.05], [4.928, 7.108, 22.052], [3.175, 9.866, 23.804], [6.683, 5.744, 20.152], [8.544, 6.812, 19.369], [4.742, 5.465, 17.802], [8.679, 5.324, 17.997], [7.114, 0.651, 15.473], [9.617, 2.246, 16.115], [10.176, 7.428, 23.87], [3.177, 5.989, 22.347], [1.087, 9.713, 17.988], [0.231, 1.425, 17.632], [4.176, 0.068, 15.42], [10.3, 0.571, 20.181], [6.676, 5.992, 22.344], [2.334, 0.875, 15.155], [10.181, 2.175, 23.864], [8.488, 6.294, 15.158], [8.427, 8.579, 23.442], [2.279, 1.549, 17.22], [8.432, 4.584, 21.864], [1.431, 1.859, 22.045], [1.423, 9.831, 21.857], [6.77, 0.455, 20.242], [6.679, 9.871, 23.813], [9.112, 0.073, 17.796], [4.932, 9.832, 21.858], [10.182, 4.618, 23.822], [1.722, 9.653, 19.813], [3.177, 2.172, 23.87], [3.019, 3.518, 19.236], [0.258, 3.051, 18.811], [4.923, 4.582, 21.865], [4.926, 3.325, 23.446], [10.091, 5.701, 20.262], [6.678, 4.618, 23.815], [1.314, 4.644, 19.605], [4.821, 4.811, 19.731], [10.115, 6.04, 16.707], [3.1, 5.8, 20.257], [8.426, 7.108, 22.053], [10.179, 0.74, 22.337], [6.677, 2.178, 23.866], [1.427, 8.575, 23.442], [6.677, 0.742, 22.339], [3.18, 7.426, 23.873], [10.176, 9.869, 23.812], [8.428, 1.859, 22.051], [1.352, 7.247, 12.713], [3.107, 0.673, 20.051], [1.43, 3.324, 23.443], [1.427, 4.58, 21.862], [0.049, 1.254, 13.126], [5.841, 7.96, 16.565], [2.949, 7.443, 17.159], [5.514, 3.0, 19.275], [6.644, 6.638, 15.572], [0.636, 7.632, 16.009], [8.002, 1.8, 13.265], [5.571, 7.732, 12.548], [0.533, 0.213, 15.714], [10.174, 9.066, 16.737], [9.111, 7.708, 17.571], [8.537, 7.89, 14.113], [9.574, 4.514, 13.324], [8.144, 3.292, 19.541], [5.509, 2.316, 14.244], [3.293, 5.053, 15.692], [2.505, 2.781, 14.611], [9.279, 7.381, 12.551]]}, "structure_after_r2SCAN": {"cell_angstrom": [10.5, 10.5, 29.0], "elements": "O O Si O O O O O O Si Si O Si Si Si O O O Si O O O Si O O O Si Si O O Si O O O Si O Si O O Si O O O O O Si O Si O Si Si O O Si Si Si O O O O O Si O O O O Si Si O O O O Hf Hf O Hf O O Hf O Hf O O Hf Hf O Hf O Hf O O O O O O Hf O O O O O Hf O Hf O O Hf Hf O O Hf O O O O O O O O O Hf O O O O Hf O O Hf Hf Hf O O Hf O Hf Hf O O O O O Hf O O O Ba O Ga O O Ga O Ga O Ga Ba Ba Ba O O O", "tags": "100001000111110101000100000111101001000111011101100111001001000100101010111212121111222121222211111122111121212122212122121122121111222222221122111111111111111111", "positions_angstrom": [[5.45, 4.526, 10.087], [2.27, 1.735, 8.317], [4.449, 5.534, 6.119], [8.019, 7.15, 5.127], [8.524, 3.012, 6.351], [0.315, 4.58, 10.495], [5.318, 6.712, 5.378], [0.569, 9.319, 8.567], [6.514, 10.289, 7.617], [2.849, 0.731, 9.567], [0.178, 7.826, 11.827], [5.837, 9.062, 9.703], [2.26, 4.143, 14.559], [1.136, 0.259, 12.21], [6.81, 8.898, 8.434], [5.424, 9.478, 12.141], [5.598, 1.404, 5.754], [8.335, 9.012, 9.043], [6.651, 0.181, 6.019], [6.735, 7.722, 7.325], [9.37, 0.597, 7.77], [2.405, -0.059, 13.147], [8.494, 4.187, 7.464], [1.124, 5.967, 8.242], [9.398, 8.479, 6.818], [2.342, 7.92, 7.096], [1.857, 1.486, 6.729], [9.424, 3.875, 10.051], [4.33, 0.806, 10.316], [6.515, 6.209, 11.853], [7.717, 2.035, 11.694], [7.057, 4.287, 8.164], [5.99, 4.754, 15.221], [2.818, 5.676, 6.025], [5.484, 4.293, 8.509], [0.773, 4.501, 15.091], [4.62, 2.615, 6.252], [8.17, 0.663, 5.582], [8.886, 5.684, 7.048], [4.786, 4.325, 16.252], [0.281, 9.42, 11.786], [2.396, 4.781, 13.048], [1.88, 10.378, 6.497], [4.01, 6.885, 12.779], [9.047, 2.517, 10.862], [1.105, 5.915, 9.872], [4.791, 5.529, 7.715], [2.669, 6.208, 12.288], [4.764, 2.724, 16.438], [1.972, 9.331, 7.731], [1.638, 6.504, 6.776], [8.23, 4.917, 10.428], [6.682, 7.823, 14.089], [6.711, 4.859, 11.077], [9.27, 1.555, 6.447], [6.573, 7.714, 5.705], [0.245, 7.203, 10.318], [0.367, 1.914, 6.17], [4.869, 4.063, 5.52], [6.822, 0.896, 10.968], [4.868, 2.918, 7.853], [9.285, 6.987, 6.165], [3.149, 9.836, 8.723], [6.821, 3.439, 11.933], [9.59, 3.572, 8.492], [6.321, 9.27, 5.232], [5.566, 10.301, 10.768], [9.541, 9.507, 8.074], [1.726, 0.819, 10.741], [3.066, 2.214, 5.932], [2.532, 5.92, 10.652], [0.346, 6.641, 5.774], [4.134, 1.717, 18.266], [8.853, 9.651, 19.463], [10.045, 8.138, 19.763], [3.402, 0.497, 22.088], [7.239, 8.195, 19.296], [8.652, 9.589, 21.61], [5.559, 9.238, 19.548], [6.901, 7.184, 23.623], [9.241, 0.727, 14.733], [9.167, 9.17, 14.929], [1.365, 5.525, 17.75], [5.938, 9.645, 16.039], [10.402, 5.745, 22.1], [3.398, 4.371, 23.573], [8.655, 3.08, 23.196], [5.341, -0.176, 17.825], [5.153, 8.332, 23.194], [3.669, 8.371, 19.288], [1.653, 6.861, 21.807], [5.15, 1.615, 21.803], [5.152, 6.863, 21.805], [3.4, 9.621, 23.556], [6.894, 5.491, 19.912], [8.736, 6.55, 19.189], [4.903, 5.223, 17.57], [8.858, 5.069, 17.8], [7.18, 0.444, 15.299], [9.708, 2.037, 16.118], [10.4, 7.183, 23.622], [3.402, 5.744, 22.1], [1.31, 9.408, 17.772], [0.418, 1.157, 17.577], [4.256, -0.233, 15.248], [10.515, 0.36, 19.86], [6.901, 5.747, 22.097], [2.435, 0.663, 15.031], [10.406, 1.93, 23.616], [8.547, 6.103, 15.014], [8.652, 8.335, 23.194], [2.435, 1.311, 17.061], [8.657, 4.339, 21.617], [1.656, 1.615, 21.798], [1.647, 9.586, 21.609], [6.985, 0.206, 19.99], [6.904, 9.627, 23.566], [9.287, -0.225, 17.566], [5.157, 9.588, 21.61], [10.407, 4.373, 23.574], [1.967, 9.361, 19.59], [3.402, 1.927, 23.623], [3.246, 3.27, 19.046], [0.49, 2.836, 18.653], [5.148, 4.337, 21.617], [5.151, 3.08, 23.198], [10.328, 5.469, 20.027], [6.902, 4.374, 23.568], [1.54, 4.424, 19.392], [5.03, 4.553, 19.493], [10.29, 5.803, 16.544], [3.322, 5.57, 20.012], [8.65, 6.864, 21.805], [10.404, 0.496, 22.09], [6.902, 1.933, 23.619], [1.652, 8.33, 23.194], [6.902, 0.498, 22.091], [3.404, 7.181, 23.626], [10.401, 9.625, 23.565], [8.653, 1.614, 21.803], [1.407, 7.161, 12.648], [3.33, 0.412, 19.811], [1.655, 3.079, 23.196], [1.652, 4.335, 21.614], [0.113, 1.176, 13.086], [5.934, 7.695, 16.533], [3.102, 7.255, 16.91], [5.731, 2.748, 18.999], [6.741, 6.408, 15.518], [0.742, 7.399, 15.763], [8.092, 1.745, 13.219], [5.615, 7.676, 12.559], [0.647, 0.025, 15.583], [10.329, 8.837, 16.551], [9.291, 7.46, 17.402], [8.588, 7.731, 14.051], [9.6, 4.339, 13.273], [8.338, 3.016, 19.288], [5.515, 2.024, 14.035], [3.392, 4.831, 15.509], [2.617, 2.569, 14.413], [9.317, 7.261, 12.478]]}, "run_times": ["melt and quench of 2 cells with the learned potential PET-MAD, 64 runs (162 atoms): 2,363 to 5,085 s each on 4 vCPUs (AMD EPYC, Intel Xeon).", "r²SCAN relaxation, 128 runs (162 atoms): 105 to 721 s each on 16 vCPUs (AMD EPYC, Intel Xeon).", "HSE06 single point, 4 runs (162 atoms): 420 to 1,134 s each on 16 vCPUs (AMD EPYC, Intel Xeon)."]}